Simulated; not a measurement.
{"compound": "C5H10Si", "formula": "C5H10Si", "g_per_mol": 98.2, "smiles": "C#C[Si](C)(C)C", "crystal": "The start is a measured structure (at 150 K, Bond and Davies, 2002, doi:10.1107/S1600536802010875; COD 2201329). As it's used here, it's in P2_1 and is made of molecules, with 6 C5H10Si in a primitive cell.", "method": "Plane-wave PAW DFT in VASP 6.6.1, at 520 eV, without spin–orbit coupling. rev-vdW-DF2 relaxed the crystal, with its cell and in its starting symmetry unless a mode at Γ proved clearly unstable, and the free molecule. r²SCAN-D4, r²SCAN+rVV10 and, in all but the dearest crystals, PBE0-D4 are single points on those structures. The compound is taken to stay this crystal and to evaporate whole: melting, other crystal forms, the loss of a ligand and decomposition weren't calculated, so a value doesn't show that it can be sublimed. Each molecule is in a cube that keeps it over 9 Å from its images, with a dipole correction. The crystal's k-mesh is 3×2×1 for its energies, in a primitive cell of 5.6×11.0×16.6 Å. PBE0's exact exchange is cut off at 7 Å in both phases. No larger or smaller molecule was tried in the vapour. Every method shares rev-vdW-DF2's harmonic vibrations. The crystal has no thermal expansion or disorder, which overstates the entropy of sublimation and the pressure. The gas is ideal, with one conformer and any mirror image. Above its melting point the real pressure is the liquid's, which is lower. The vibrations come from finite differences, of 0.015 Å in the gas and 0.015 Å in the crystal, in a cell of 192 atoms at one k-point, with Phonopy and no dipole–dipole correction. Imaginary modes count as real, and none as under 8 cm⁻¹. By our own approximation, each group that can turn has a weak further spring, so that its entropy tends to a free rotor's and doesn't grow without limit.", "known_errors": ["In a check against measurements, rev-vdW-DF2 met our marks for enthalpies and temperatures, but missed our mark for changes between like compounds. They're mostly halides, carbonyls, cyclopentadienyls and β-diketonates, with no amide or alkoxide. Some vibrations, single points and gases' shapes were redone after its first scores.", "On 69 measured crystals the enthalpy's mean error was 13% in rev-vdW-DF2, 13% in r²SCAN-D4, 19% in r²SCAN+rVV10 and 11% in PBE0-D4, with biases of +8%, +3%, +17% and +3%. Part of that is the measurements', as two of one compound differ by 13% on average, in the 39 that have several. In rev-vdW-DF2 the change between 92 like pairs was off by 14 kJ/mol (81% of its mean size), with the right sign in 40 of the 53 changes of 10 kJ/mol or more.", "On 29, the kelvins at which a measured pressure is reached were off by 8%, 12%, 8% and 12%, in that order of methods, and the pressures by a mean 1.0, 1.6, 1.0 and 1.7 powers of ten. For the 16 metal-organics, hypothetical packings included, log10 of the calculated pressure over the measured one averaged +1.2, +1.9, +0.1 and +2.4, and 9 M(acac)3's entropies of sublimation were 12 to 20% too high, which r²SCAN+rVV10's high enthalpies offset.", "Hypothetical packings were off by 24% in 25 enthalpies and 15% in 6 temperatures, in rev-vdW-DF2. The worst temperature, ZrBr4's, was off by -44%.", "A second DFT program, our DFT code, repeated 44 early crystals' static energies on the same structures. It differed by a mean 1.5% in r²SCAN+rVV10, but was always lower in rev-vdW-DF2: by 4 to 7% for compounds with carbon, and by up to 18% for halides.", "In small crystals, 680 eV (six tested) or finer grids (five) moved the static energies by 0.6% at most. Another 3 Å on the least vacuum and the mesh's least repeat (eleven) moved them by up to 0.3%, or 2% in SbI3. A larger cell for the vibrations moved six crystals' entropies by up to 1.6%, and their lowest optical modes by up to 7%, but in 39 whose first cell had forces of over 0.04 eV/Å it moved the entropy by up to 6%, and in 17 of those a low mode by 10 to 58%. ", "For a random 30 early molecules of over 35 atoms, a longer search of the gas's shapes, from another seed, gained at most 0.6 kJ/mol (0.3% of the static energy). "], "spin": {"net_unpaired_electrons": "0", "about": "No other spin of the crystal's own molecule was calculated."}, "sublimation": [{"change": "C5H10Si, crystal → C5H10Si, gas", "static_energy_kJ_per_mol": {"rev-vdW-DF2": 53.8, "r²SCAN-D4": 47.7, "r²SCAN+rVV10": 51.1, "PBE0-D4": 50.9, "range": "6.1 kJ/mol, 12% of their mean size"}, "enthalpy_at_298_K_kJ_per_mol": {"rev-vdW-DF2": 49.6, "r²SCAN-D4": 43.5, "r²SCAN+rVV10": 47.0, "PBE0-D4": 46.7, "range": "6.1 kJ/mol, 13% of their mean size"}, "entropy_at_298_K_and_1_bar_J_per_mol_K": 165, "zero_point_change_kJ_per_mol": -2.1}], "vapour_pressure_over_the_crystal": {"°C": [-100, -50, 0, 25], "log10_Pa": {"r²SCAN-D4": [0.3, 3.4, 5.3, 6.0], "r²SCAN+rVV10": [-0.7, 2.6, 4.6, 5.4], "PBE0-D4": [-0.6, 2.6, 4.7, 5.4]}, "K_at_which_it_is_133_Pa_(1_Torr)": {"rev-vdW-DF2": 226, "r²SCAN-D4": 199, "r²SCAN+rVV10": 215, "PBE0-D4": 213, "range": "27 K, 13% of their mean size"}}, "parts_of_the_first_static_energy_kJ_per_mol": {"parting_the_rigid_molecules_in_rev-vdW-DF2": 55.6, "their_relaxing_in_the_gas_in_rev-vdW-DF2": -1.8, "the_D4_term_of_r²SCAN-D4": 29.5, "the_D4_term_of_PBE0-D4": 50.7}, "in_rev-vdW-DF2": {"mean_bonds_Å": {"measured": {"Si–C": 1.847}, "relaxed_crystal": {"Si–C": 1.87}, "gas": {"Si–C": 1.868}}, "crystal": {"density_g_per_cm3": 0.966, "short_contacts_between_molecules_Å": {"C···H": 2.67, "H···H": 2.27, "C···C": 3.6}, "lowest_optical_modes_at_Γ_cm-1": "26 27 32 33 37 38 40 40 44 47 48 53", "space_group": "P2_1", "hall_symbol": "P 2yb", "cell_Å_and_degrees": [10.96, 5.578, 16.574, 90.0, 91.535, 90.0], "fractional_sites": "Si 0.2695 0.7367 0.0941; Si 0.7701 0.2525 0.2398; Si 0.2369 0.7650 0.4252; C 0.1054 0.0701 0.9917; C 0.1720 0.9340 0.0299; C 0.1649 0.5462 0.1552; C 0.3672 0.5485 0.0277; C 0.3675 0.9351 0.1605; C 0.6172 0.9296 0.3478; C 0.6793 0.0607 0.3067; C 0.6596 0.4367 0.1774; C 0.8735 0.4467 0.3039; C 0.8619 0.0486 0.1748; C 0.4095 0.4298 0.3361; C 0.3420 0.5676 0.3706; C 0.1312 0.5662 0.4824; C 0.3290 0.9617 0.4954; C 0.1465 0.9472 0.3494; H 0.0456 0.1926 0.9597; H 0.0911 0.6564 0.1796; H 0.2155 0.4647 0.2066; H 0.1235 0.4013 0.1185; H 0.4252 0.6623 0.9903; H 0.3119 0.4303 0.9881; H 0.4277 0.4347 0.0656; H 0.4183 0.8277 0.2061; H 0.3120 0.0676 0.1925; H 0.4341 0.0326 0.1242; H 0.5615 0.8117 0.3827; H 0.5875 0.3211 0.1508; H 0.7066 0.5245 0.1274; H 0.6162 0.5762 0.2140; H 0.9397 0.5380 0.2656; H 0.9253 0.3382 0.3485; H 0.8219 0.5848 0.3360; H 0.9113 0.1533 0.1296; H 0.8026 0.9188 0.1424; H 0.9292 0.9477 0.2118; H 0.4703 0.3061 0.3077; H 0.0562 0.6740 0.5065; H 0.1791 0.4761 0.5332; H 0.0909 0.4291 0.4420; H 0.3892 0.0828 0.4622; H 0.2670 0.0741 0.5307; H 0.3846 0.8541 0.5383; H 0.0730 0.0432 0.3801; H 0.1036 0.8308 0.3032; H 0.2036 0.0809 0.3194"}, "gas": {"C5H10Si": {"search": "The learned potential OrbMol-v2 relaxed 24 shaken starts, with any groups turned, and no other isomer tried. DFT relaxed the shape that it has in the crystal's start, and the potential's lowest. They ended within 0.3 kJ/mol.", "dipole_D": 0.46, "symmetry_within_0.3_Å": {"symmetry_number": 3}, "lowest_modes_cm-1": "114 114 138 159 159 197 197 215 339 339 540 640", "structure_Å": "Si -0.215 -0.230 -0.175; C 1.612 1.721 1.311; C 0.885 0.945 0.720; C -0.895 -1.461 1.069; C -1.607 0.753 -0.963; C 0.803 -1.106 -1.486; H 2.252 2.404 1.831; H -1.561 -2.186 0.574; H -1.471 -0.951 1.856; H -0.082 -2.022 1.554; H -1.214 1.496 -1.674; H -2.192 1.291 -0.202; H -2.292 0.087 -1.511; H 1.637 -1.662 -1.033; H 1.227 -0.387 -2.204; H 0.181 -1.821 -2.048"}}}, "run_times": ["r²SCAN single point on a molecule, to choose its spin, in VASP (16 atoms): 32 s on 16 vCPUs (AMD EPYC).", "rev-vdW-DF2 relaxation of a crystal and its cell in VASP (96 atoms): 463 s on 16 vCPUs (Intel Xeon).", "rev-vdW-DF2 force constants of a crystal by finite differences in VASP, 5 runs (192 atoms): 3,352 to 4,182 s each on 16 vCPUs (AMD EPYC).", "phonons and free energies from the force constants, in Phonopy (96 atoms): 3 s on 4 vCPUs (Intel Xeon).", "single points on a crystal, up to r²SCAN+rVV10, in VASP (96 atoms): 153 s on 16 vCPUs (Intel Xeon).", "single points on a crystal, up to PBE0, in VASP (96 atoms): 1,021 s on 16 vCPUs (AMD EPYC).", "rev-vdW-DF2 single point on a molecule in its crystal's shape, in VASP, 3 runs (16 atoms): 57 to 99 s each on 16 vCPUs (AMD EPYC, Intel Xeon).", "a search of a molecule's shapes, with the learned potential OrbMol-v2 (16 atoms): 17 s on 8 vCPUs (AMD EPYC).", "rev-vdW-DF2 relaxation of a molecule in VASP, 2 runs (16 atoms): 115 to 136 s each on 16 vCPUs (AMD EPYC).", "rev-vdW-DF2 force constants of a molecule by finite differences in VASP (16 atoms): 803 s on 16 vCPUs (AMD EPYC).", "single points on a molecule, up to r²SCAN+rVV10, in VASP (16 atoms): 350 s on 16 vCPUs (Intel Xeon).", "single points on a molecule, up to PBE0, in VASP (16 atoms): 88 s on 16 vCPUs (Intel Xeon)."]}